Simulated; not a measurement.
{"material": "amorphous SiO₂/largely crystalline HfO₂ with an oxide layer of 50% Mg and 50% Sr, at 10.9×10¹⁴ cations/cm²", "family": "thinner and thicker dipole layers between amorphous silica and largely crystalline hafnia", "design": {"dopant": "Mg", "codopant": "Sr", "share": 50, "cations": 12}, "added_cations_1e14_per_cm2": {"Mg": 5.44, "Sr": 5.44}, "method": "Learned potentials made this structure. NEP89 quenched the two films, and PET-MAD relaxed them, and then, with every mass set to 25 u, melted the middle of the stack at 5000 K, held it at 3200 K for 4.5 ps, cooled it to 1400 K in 9 ps and then to 100 K, and relaxed it. r²SCAN at 500 eV (PAW, Γ point, dipole correction) then relaxed it for up to 12 steps, towards 0.12 eV/Å. Atoms tagged 0 stayed where the potentials put them, and those tagged 2 moved as one body. The undoped stacks' and crystalline oxides' values were calculated beforehand in the DFT code, with the same PAW files. A threshold shift is the vacuum step of a blank, which is the same stack with a layer of HfO₂, less this stack's. The blank's layer has as many cations as this one. What HSE06 adds to the blank is taken from a blank with eight. No cell was tested for whether bonds still join the silica to the hafnia.", "check_against_measurements": "At this dose the method failed its check. With La, Al and Y, mean shifts from the blank were 0.37 V off, where predicting no shift gives 0.29, though the three came out in the measured order. From the stack with no layer, which wasn't the check's zero, they were 0.20 V off. The measured values were interpolated or scaled from other doses, and the other elements and quantities are unchecked at this one. Measured with Mg alone, in other stacks: −0.2 V (Ritzenthaler et al., ICICDT 2015) and −0.5 V (Sato et al., VLSI Symposium 2008), both at unknown doses. Measured with Sr alone, in other stacks: the most negative of five caps of unknown dose (Kirsch et al., Applied Physics Letters, 2008), whose shifts were 0.25 to 0.6 V in size (Sivasubramani et al., VLSI Symposium 2007).", "limits": "There is no silicon channel, gate metal or fixed charge, and the layer was put at the interface by hand. The potentials have no explicit long-range electrostatics. PET-MAD's energies favour large dipoles more than r²SCAN's do, so it probably exaggerates differences between layers. The slab's free faces can set its gap. The melt's height is fixed by an assumed volume for each oxide, which the added thickness mostly repeats.", "note": "This is one small glass. Its step scatters from glass to glass by 0.6 to 1.2 V, depending on the layer, so only the mean of many is a prediction. A state's shares are as the DFT code divides it among the atoms, and another division would give other shares.", "zero_of_the_shifts": "The blank only adds HfO₂ to HfO₂, which should shift nothing, yet its vacuum step lies 0.41 ± 0.05 V from that of the stack with no layer, for an unknown cause. So the zero of these shifts is unsure by about that much, and those from the blank were mostly more negative than the measured ones.", "threshold_shift_of_all_cells_V": {"mean": -1.234, "standard_error": 0.091, "cells": 128, "mean_from_the_stack_with_no_layer": -0.824}, "r2SCAN": {"vacuum_step_hafnia_less_silica_eV": -1.463, "slab_gap_eV": 3.537, "highest_filled_state_shares": {"O": 0.94, "Si": 0.0, "Hf": 0.03, "Sr": 0.01, "Mg": 0.02}, "lowest_empty_state_shares": {"O": 0.43, "Si": 0.0, "Hf": 0.57, "Sr": 0.0, "Mg": 0.0}, "threshold_shift_V": -0.34, "largest_force_left_eV_per_angstrom": 0.117, "dopants": {"Mg": {"effective_coordination_number": 4.3, "oxygen_bond_angstrom": 2.031, "share_of_its_oxygens_on_Si": 0.44, "share_of_its_oxygens_on_Hf": 0.78}, "Sr": {"effective_coordination_number": 5.15, "oxygen_bond_angstrom": 2.521, "share_of_its_oxygens_on_Si": 0.61, "share_of_its_oxygens_on_Hf": 0.57}}, "Si_O_Si_bridges": 39, "oxygens_on_one_Si": 18, "O_O_bonds": 0}, "structure_from_the_learned_potentials": {"cell_angstrom": [10.5, 10.5, 30.0], "elements": "O O Si O O O O O O Si Si O Si Si Si O O O Si O O O Si O O O Si Si O O Si O O O Si O Si O O Si O O O O O Si O Si O Si Si O O Si Si Si O O O O O Si O O O O Si Si O O O O Hf Hf O Hf O O Hf O Hf O O Hf Hf O Hf O Hf O O O O O O Hf O O O O O Hf O Hf O O Hf Hf O O Hf O O O O O O O O O Hf O O O O Hf O O Hf Hf Hf O O Hf O Hf Hf O O O O O Hf O O O O Sr O O O Mg O O Mg Mg Mg O Mg O Mg Sr O Sr Sr Sr Sr O", "tags": "100001000111110101000100000111101001000111011101100111001001000100101010111212121111222121222211111122111121212122212122121122121111222222221122111111111111111111111111", "positions_angstrom": [[4.195, 6.484, 11.68], [2.27, 1.735, 8.602], [4.449, 5.534, 6.404], [8.019, 7.15, 5.412], [8.524, 3.012, 6.636], [10.054, 2.634, 11.383], [5.318, 6.712, 5.664], [0.569, 9.319, 8.852], [6.514, 10.289, 7.902], [2.979, 0.747, 9.833], [0.585, 7.431, 12.428], [5.789, 8.663, 9.931], [3.865, 4.947, 11.335], [4.732, 0.231, 14.85], [6.81, 8.898, 8.72], [8.018, 4.299, 11.029], [5.598, 1.404, 6.039], [8.337, 8.96, 9.352], [6.651, 0.181, 6.304], [6.735, 7.722, 7.61], [9.37, 0.597, 8.055], [0.677, 10.287, 18.58], [8.494, 4.187, 7.749], [1.124, 5.967, 8.527], [9.398, 8.479, 7.103], [2.342, 7.92, 7.381], [1.857, 1.486, 7.014], [9.444, 3.841, 10.458], [8.098, 1.548, 12.739], [9.968, 3.306, 17.152], [9.662, 2.07, 12.867], [7.057, 4.287, 8.449], [4.436, 8.985, 12.196], [2.818, 5.676, 6.31], [5.484, 4.293, 8.794], [3.815, 3.998, 12.605], [4.62, 2.615, 6.537], [8.17, 0.663, 5.867], [8.886, 5.684, 7.333], [5.3, 9.787, 11.074], [9.483, 7.544, 12.414], [6.275, 7.185, 13.082], [1.88, 10.378, 6.782], [4.601, 0.634, 10.458], [2.106, 0.81, 11.127], [1.25, 5.837, 10.124], [4.791, 5.529, 8.0], [2.736, 4.894, 16.974], [6.777, 10.1, 11.705], [1.972, 9.331, 8.016], [1.638, 6.504, 7.061], [10.424, 5.121, 10.684], [5.383, 9.29, 15.442], [4.696, 7.466, 12.893], [9.27, 1.555, 6.732], [6.573, 7.714, 5.99], [1.257, 7.242, 10.926], [0.367, 1.914, 6.455], [4.869, 4.063, 5.804], [8.084, 9.86, 14.166], [4.868, 2.918, 8.138], [9.285, 6.987, 6.45], [3.149, 9.836, 9.008], [3.967, 5.892, 17.229], [9.59, 3.572, 8.777], [6.321, 9.27, 5.517], [7.235, 0.211, 13.142], [9.541, 9.507, 8.359], [5.154, 4.419, 10.374], [3.066, 2.214, 6.217], [2.541, 4.912, 10.413], [0.346, 6.641, 6.059], [4.502, 3.122, 20.842], [9.939, 1.645, 18.266], [0.292, 7.246, 17.896], [3.148, 0.803, 23.051], [5.81, 0.8, 13.716], [8.397, 9.895, 22.572], [4.856, 9.941, 20.439], [6.646, 7.49, 24.586], [8.421, 3.637, 15.714], [1.063, 6.231, 13.432], [3.245, 3.454, 16.409], [6.729, 2.069, 19.031], [10.147, 6.051, 23.062], [3.143, 4.677, 24.536], [8.401, 3.386, 24.159], [4.714, 2.724, 18.933], [4.899, 8.638, 24.156], [3.092, 9.208, 20.099], [1.399, 7.167, 22.77], [4.896, 1.921, 22.765], [4.898, 7.169, 22.768], [3.145, 9.927, 24.519], [10.473, 8.546, 15.533], [9.981, 8.959, 17.546], [8.905, 8.417, 19.503], [5.053, 1.116, 16.193], [8.888, 5.471, 15.868], [9.772, 0.533, 16.571], [10.146, 7.489, 24.585], [3.148, 6.05, 23.062], [10.196, 5.192, 20.752], [1.294, 4.116, 20.176], [8.299, 5.633, 18.683], [6.506, 8.763, 20.422], [6.646, 6.053, 23.059], [6.402, 9.771, 17.149], [10.151, 2.236, 24.579], [8.67, 2.762, 19.55], [8.398, 8.641, 24.157], [6.602, 0.789, 20.944], [8.402, 4.645, 22.579], [1.402, 1.921, 22.76], [1.393, 9.892, 22.572], [1.114, 2.322, 19.402], [6.65, 9.933, 24.528], [6.903, 6.126, 20.824], [4.903, 9.894, 22.573], [10.152, 4.679, 24.536], [7.241, 7.302, 19.138], [3.147, 2.233, 24.586], [5.672, 8.049, 17.892], [6.467, 3.45, 20.596], [4.893, 4.643, 22.58], [4.897, 3.386, 24.16], [3.471, 1.194, 20.927], [6.648, 4.68, 24.53], [8.24, 4.589, 20.391], [8.298, 10.035, 20.485], [1.72, 7.57, 15.037], [10.028, 0.462, 20.947], [8.396, 7.17, 22.768], [10.149, 0.802, 23.052], [6.647, 2.239, 24.582], [1.398, 8.636, 24.157], [6.647, 0.804, 23.054], [3.15, 7.487, 24.588], [10.147, 9.931, 24.527], [8.399, 1.92, 22.766], [1.73, 4.867, 18.35], [3.152, 4.57, 20.7], [1.4, 3.385, 24.158], [1.398, 4.641, 22.577], [9.613, 3.215, 14.031], [5.386, 0.238, 18.643], [7.088, 2.833, 17.252], [8.243, 7.421, 14.626], [1.336, 8.687, 13.199], [8.004, 8.576, 17.029], [3.797, 7.287, 14.242], [4.477, 7.544, 16.186], [3.233, 0.314, 14.355], [2.733, 8.381, 16.502], [10.168, 5.445, 17.398], [9.911, 10.293, 14.782], [1.429, 10.432, 20.439], [6.607, 3.733, 14.847], [5.344, 3.115, 16.245], [1.682, 5.596, 15.903], [1.974, 0.026, 12.853], [2.52, 7.404, 18.681], [0.192, 0.936, 13.379], [1.716, 3.99, 13.993], [7.715, 6.779, 11.12], [3.062, 1.247, 17.774], [6.227, 3.27, 12.561], [8.036, 0.418, 18.609]]}, "structure_after_r2SCAN": {"cell_angstrom": [10.5, 10.5, 30.0], "elements": "O O Si O O O O O O Si Si O Si Si Si O O O Si O O O Si O O O Si Si O O Si O O O Si O Si O O Si O O O O O Si O Si O Si Si O O Si Si Si O O O O O Si O O O O Si Si O O O O Hf Hf O Hf O O Hf O Hf O O Hf Hf O Hf O Hf O O O O O O Hf O O O O O Hf O Hf O O Hf Hf O O Hf O O O O O O O O O Hf O O O O Hf O O Hf Hf Hf O O Hf O Hf Hf O O O O O Hf O O O O Sr O O O Mg O O Mg Mg Mg O Mg O Mg Sr O Sr Sr Sr Sr O", "tags": "100001000111110101000100000111101001000111011101100111001001000100101010111212121111222121222211111122111121212122212122121122121111222222221122111111111111111111111111", "positions_angstrom": [[4.284, 6.602, 11.613], [2.27, 1.735, 8.602], [4.449, 5.534, 6.404], [8.019, 7.15, 5.412], [8.524, 3.012, 6.636], [10.266, 2.817, 11.304], [5.318, 6.712, 5.664], [0.569, 9.319, 8.852], [6.514, 10.289, 7.902], [3.046, 0.777, 9.796], [0.738, 7.65, 12.358], [5.804, 8.682, 9.933], [3.893, 5.063, 11.341], [4.94, 0.493, 14.714], [6.81, 8.898, 8.72], [8.063, 4.328, 10.998], [5.598, 1.404, 6.039], [8.342, 8.952, 9.345], [6.651, 0.181, 6.304], [6.735, 7.722, 7.61], [9.37, 0.597, 8.055], [0.986, 10.589, 18.37], [8.494, 4.187, 7.749], [1.124, 5.967, 8.527], [9.398, 8.479, 7.103], [2.342, 7.92, 7.381], [1.857, 1.486, 7.014], [9.5, 3.945, 10.417], [8.271, 1.706, 12.547], [10.228, 3.58, 16.944], [9.821, 2.24, 12.757], [7.057, 4.287, 8.449], [4.567, 9.125, 12.183], [2.818, 5.676, 6.31], [5.484, 4.293, 8.794], [3.896, 4.155, 12.639], [4.62, 2.615, 6.537], [8.17, 0.663, 5.867], [8.886, 5.684, 7.333], [5.401, 9.882, 11.019], [9.642, 7.825, 12.357], [6.424, 7.309, 12.961], [1.88, 10.378, 6.782], [4.687, 0.684, 10.347], [2.238, 0.928, 11.113], [1.258, 5.95, 10.127], [4.791, 5.529, 8.0], [2.973, 5.142, 16.827], [6.905, 10.223, 11.581], [1.972, 9.331, 8.016], [1.638, 6.504, 7.061], [10.342, 5.338, 10.615], [5.582, 9.548, 15.283], [4.842, 7.585, 12.803], [9.27, 1.555, 6.732], [6.573, 7.714, 5.99], [1.336, 7.393, 10.836], [0.367, 1.914, 6.455], [4.869, 4.063, 5.804], [8.19, 10.108, 14.088], [4.868, 2.918, 8.138], [9.285, 6.987, 6.45], [3.149, 9.836, 9.008], [4.226, 6.116, 17.067], [9.59, 3.572, 8.777], [6.321, 9.27, 5.517], [7.384, 0.403, 12.979], [9.541, 9.507, 8.359], [5.127, 4.45, 10.359], [3.066, 2.214, 6.217], [2.503, 5.001, 10.512], [0.346, 6.641, 6.059], [4.764, 3.461, 20.595], [10.204, 1.948, 18.091], [0.581, 7.524, 17.719], [3.421, 1.135, 22.811], [5.959, 1.03, 13.516], [8.67, 10.227, 22.332], [5.118, 10.245, 20.214], [6.919, 7.822, 24.345], [8.616, 3.931, 15.556], [1.194, 6.433, 13.342], [3.438, 3.694, 16.252], [6.98, 2.378, 18.831], [10.42, 6.383, 22.822], [3.416, 5.009, 24.296], [8.674, 3.718, 23.918], [4.963, 3.036, 18.7], [5.172, 8.97, 23.916], [3.36, 9.485, 19.929], [1.672, 7.499, 22.53], [5.169, 2.253, 22.525], [5.171, 7.501, 22.527], [3.418, 10.259, 24.279], [10.651, 8.79, 15.388], [10.26, 9.237, 17.4], [9.207, 8.726, 19.33], [5.355, 1.399, 16.012], [9.125, 5.751, 15.684], [9.982, 0.797, 16.426], [10.419, 7.821, 24.345], [3.42, 6.382, 22.822], [10.455, 5.509, 20.529], [1.551, 4.413, 20.004], [8.573, 5.949, 18.456], [6.786, 9.086, 20.183], [6.92, 6.385, 22.819], [6.637, 10.057, 16.966], [10.424, 2.568, 24.338], [8.927, 3.077, 19.341], [8.67, 8.973, 23.917], [6.865, 1.107, 20.719], [8.675, 4.977, 22.339], [1.674, 2.253, 22.52], [1.666, 10.224, 22.332], [1.393, 2.636, 19.195], [6.923, 10.265, 24.288], [7.174, 6.447, 20.594], [5.176, 10.226, 22.333], [10.425, 5.011, 24.296], [7.523, 7.631, 18.901], [3.42, 2.565, 24.345], [5.884, 8.34, 17.709], [6.721, 3.776, 20.373], [5.166, 4.975, 22.339], [5.17, 3.718, 23.92], [3.749, 1.498, 20.697], [6.921, 5.012, 24.29], [8.498, 4.911, 20.16], [8.562, 10.35, 20.262], [1.912, 7.782, 14.938], [10.296, 0.801, 20.7], [8.669, 7.502, 22.528], [10.422, 1.134, 22.812], [6.92, 2.571, 24.341], [1.671, 8.968, 23.916], [6.92, 1.136, 22.813], [3.423, 7.819, 24.348], [10.42, 10.263, 24.287], [8.672, 2.252, 22.525], [1.977, 5.152, 18.192], [3.416, 4.913, 20.481], [1.673, 3.717, 23.918], [1.671, 4.973, 22.337], [9.749, 3.402, 13.892], [5.622, 0.544, 18.428], [7.334, 3.168, 17.08], [8.378, 7.674, 14.523], [1.556, 8.877, 13.097], [8.235, 8.825, 16.943], [3.973, 7.432, 14.166], [4.696, 7.799, 16.04], [3.416, 0.613, 14.315], [2.951, 8.634, 16.365], [10.398, 5.733, 17.227], [10.038, 10.516, 14.671], [1.709, 10.734, 20.228], [6.806, 4.029, 14.694], [5.554, 3.43, 16.11], [1.903, 5.836, 15.778], [2.14, 0.234, 12.852], [2.807, 7.65, 18.54], [0.346, 1.124, 13.297], [1.814, 4.174, 13.962], [7.953, 6.829, 11.092], [3.282, 1.495, 17.542], [6.298, 3.42, 12.487], [8.269, 0.725, 18.407]]}, "run_times": ["melt and quench of 2 cells with the learned potential PET-MAD, 64 runs (168 atoms): 3,238 to 5,884 s each on 4 vCPUs (AMD EPYC, Intel Xeon).", "r²SCAN relaxation, 128 runs (168 atoms): 125 to 979 s each on 16 vCPUs (AMD EPYC, Intel Xeon).", "HSE06 single point, 4 runs (168 atoms): 448 to 914 s each on 16 vCPUs (AMD EPYC, Intel Xeon)."]}